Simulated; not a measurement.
{"formula": "TlBi2NpO8", "space_group": "C2/m", "property": "refractive index and optical absorption", "method": {"name": "r²SCAN by independent particles, moved to HSE06's gap, without excitons, local fields, phonons or spin–orbit coupling", "program": "dft", "known_error": "In our tests on 54 crystals with direct gaps over 1.2 eV, it missed the refractive index measured below the gap by 3% on average, while Abbe numbers were about a quarter too high, and absorption near the edge was often only half the measured."}, "notes": ["The onsets share the error of HSE06's gap. In our three tests on gaps that end in an empty f level, HSE06 without spin–orbit coupling lay 0 to 1.1 eV above the measured optical gap.", "Coordinates of k are in the reciprocal axes of the conventional cell.", "The remaining notes are on the crystal's structure and ground state.", "The ground state's two gaps alone don't show whether spin–orbit coupling has inverted the bands.", "Where empty 5f levels set the gap, that in r²SCAN can be far narrower than a hybrid functional's, and we haven't tested it against measurement.", "With spin–orbit coupling a gap in r²SCAN is usually too narrow, unless the bands are inverted, so it needn't be nearer the real one than the gap without."], "caution": "Some of these results are doubtful; see the notes after them.", "structure": {"cell": {"a": 7.47, "b": 6.994, "c": 7.349, "beta": 91.97}, "sites": [["Tl", "2a", 0, 0, 0], ["Bi", "4i", 0.4799, 0, 0.7501], ["Np", "2c", 0, 0, 0.5], ["O", "4g", 0, 0.2892, 0], ["O", "4h", 0, 0.2927, 0.5], ["O", "4i", 0.1663, 0, 0.3144], ["O", "4i", 0.1943, 0, 0.7253]], "relaxed_in": "r²SCAN", "starting_structure": "a calculated one from the Alexandria database"}, "values": {"refractive_index_at_long_wavelengths": 2.47, "electronic_permittivity": 6.09, "refractive_index_at_589_nm": 3.22, "refractive_index_at_589_nm_by_polarisation": {"at 22° from a": 2.68, "at 24° from c": 3.06, "along b": 3.81}, "birefringence_at_long_wavelengths": 0.321, "birefringence_at_589_nm": 1.126, "abbe_number": null, "onset_of_direct_absorption_at_1_per_μm_eV": 2.12, "onset_above_band_gap_eV": 0.63, "onset_of_direct_absorption_at_10_per_μm_eV": 2.16, "direct_absorption_at_589_nm_per_μm": 0.53, "efficiency_of_an_ideal_solar_cell_0.5_μm_thick_by_direct_absorption_percent": 16.7}, "ground_state": {"method": "r²SCAN", "program": "dft", "energy_above_hull_meV_per_atom": 106, "magnetic_order": "none"}, "notes_on_the_results": {"notes": ["Every transition is moved up by 1.33 eV, which makes the least direct gap 1.58 eV, as in HSE06. The band gap in HSE06 is 1.48 eV, and without phonons nothing is absorbed between the two.", "The transition across r²SCAN's least direct gap, at a point near k = (0, 0.71, 0), is forbidden or nearly so: its Kane energy 2|p|²/m is under 0.01 eV. No transition at that point up to 3.0 eV higher has a mean Kane energy of 1 eV.", "Direct absorption that is under 1 per μm, but can still matter in a thick piece, begins at the least direct gap of 1.58 eV.", "The polarisations' onsets lie close together: their spread, from where one reaches 1 per μm to where all do, is 0.07 eV.", "Up to 9 eV, the mean ε₂, smoothed by 0.1 eV, has 5 peaks, of which the lowest in energy and the most prominent are 4.3 at 2.3 eV, 4.6 at 4.3 eV, 5.1 at 5.6 eV and 6.8 at 6.8 eV.", "Light of 589 nm lies above the direct gap, so the index there is the real part of a complex one, which we haven't tested and which can change fast with the wavelength. The mean index doesn't rise from 656 nm to 486, where it is 2.80 and 2.64, so it has no Abbe number.", "Sunlight (AM1.5G) offers 29.6 mA/cm² above the band gap of 1.48 eV, of which a film 500 nm thick on a mirror, with no reflection at its front, absorbs 15.6 by direct transitions. With only the radiative loss of a perfect absorber with that gap, a film's efficiency would be 16.7%. That is as uncertain as the absorption near the edge.", "The shift exceeds the gap that it corrects, so the strength of the absorption near the edge is uncertain. With an empty 5f shell, the real absorption can begin far under HSE06's gap. UO₃'s begins about 1 eV under it (Wei et al., Chem. Sci. 16, 6744, 2025), and uranyl salts absorb from 2.5 eV (Skrodzki et al., Sci. Rep. 8, 11629, 2018), though our HSE06 gives UO₂F₂ a gap of 5.0 eV. If p, d or f levels of Tl, Bi and Np form a band edge, spin–orbit coupling mixes them, which can brighten a weak or forbidden transition, though not one that parity forbids. r²SCAN misplaces the f levels of Np, so the transitions from or to them are unreliable.", "Spin–orbit coupling, which is left out, narrows the least direct gap by 0.21 eV, and may move the onsets by as much. The absorption at 589 nm could then be much stronger. A solar cell's efficiency could be far from this one."]}, "run_times": {"this_property": ["HSE06 single point with band energies (12 atoms, 96 k-points, bands at 5 k-points): 85 s on 16 vCPUs (AMD EPYC).", "r²SCAN single point with independent-particle optics, 2 runs (12 atoms, 192 k-points): 52 s (1 k-point for the optics, 27 empty bands) and 26 min (52 empty bands, k·p interpolation between the k-points) on 4 vCPUs (Intel Xeon).", "Together these used 2.2 vCPU-hours."]}}